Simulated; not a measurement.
{"what": "The passage of one Ar atom from the gas through monolayer 1H-WSe₂ with one Se vacancy in the upper face.", "series": ["Gases through monolayer 1H-WSe₂ with one Se vacancy in the upper face (the gas changes)", "Ar through openings in monolayer 1H-WSe₂ (the opening changes)", "Ar through sheets with one chalcogen vacancy in the upper face (the sheet changes)"], "method": "Plane-wave PAW DFT in VASP 6.6.1, with Gaussian smearing of 0.01 eV, and a correction of the energy for the cell's dipole. Structures, and every value that names no other method, are from r²SCAN+rVV10 on Γ alone, at its own lattice constant. Structures, paths and vibrations are on quicker settings (450 eV, coarser grids and softer datasets), and the values under energies are single points at 500 eV. At each minimum and top the next lower total moment was tried too. So was the next higher, if the free guest and the empty sheet have that much, if moments were opposed, or if the gap for turning a spin was under 1.2 eV. Where a low-lying state had two or more unpaired electrons on separate atoms, one start with those opposed was tried as well. The values of HSE06+D3(BJ), rev-vdW-DF2, RPBE+D3(0) are single points at those structures, from r²SCAN+rVV10's lowest spin state and any of another total within 0.4 eV, and not their own minima or saddles. D3 is added by the library dftd3, with no three-body term. Each value under energies includes the change that r²SCAN+rVV10 gave on a shifted 2×2 k-mesh. The periodic cell is neutral, with one guest, and the sheet free-standing, with no substrate or field. Spin is collinear, with no spin–orbit coupling. Energies are static, with no zero-point or thermal terms, except where they say so.", "search": "The learned potential PET-MAD-S 1.6 proposed the structures. It relaxed the gas from 36 random places and turns within the sheet, each at a fixed height and within 2.1 Å of the defect's middle, and from ten above it. From 3 of the lowest of those in which the gas and the sheet stayed whole, it pulled the gas out to both sides, which gave 3 whole ways through. r²SCAN+rVV10 followed the lowest from end to end, by our own optimiser: each image was relaxed across the path, with a spring to its proposed place, and the saddles of any highest humps were then converged with no spring. A saddle's order was tested only in the gas's own vibrations. Minima were relaxed in r²SCAN+rVV10 with every atom free and the cell fixed. No way was tried on which the gas comes out in pieces or changes atoms with the sheet, and reactions weren't searched for, so a lower route or minimum may exist.", "lab_check": "This kind missed four of its five marks against measurements, in r²SCAN+rVV10, one of them only for want of two rates. The barriers out of bilayer silica's cage for Ar, Kr and Xe are 1% under, 11% over and 22% over those that we infer from release temperatures on Ru (Zhong et al., Adv. Funct. Mater. 29, 1806583), so their rise from Ar to Xe is 57% too steep. Ten wells on graphene are 19% deeper in all than values scaled from graphite's, and neon's twice as deep. Three wells' heights are within 4%. Of twelve measured limits on rates through perfect sheets, ten are met, and for two we have no rate. We found no measured barrier for a known vacancy, boundary or hole, so those are unchecked.", "known_errors": "The search can miss a lower path or minimum. Eight random cases were searched again, harder and from another seed: seven gave the same within 2 meV, and one a top 16% higher. In cells 1.8 times as large, three cases on graphene and h-BN had tops and wells within 7%. The other functionals are at the main one's lattice constant, so part of their spread is strain. In graphene and h-BN, RPBE gains about 0.8 eV for each Å by which the sheet's bonds lengthen in all, which can be most of a low barrier, and rev-vdW-DF2 a third of that. On the chalcogenides that turns the relaxations' noise into up to 0.01 eV, or all of helium's well. ", "definitions": "Energies count from the free, relaxed gas and the empty sheet, unless they say otherwise. The path runs from above the sheet to below it. A height is that of the gas's centre of mass over the sheet's middle plane, as that lies about the opening. A well is a minimum in which the gas is whole, and none of its atoms lies within 1.2 times their covalent radii's sum of one of the sheet's. A minimum that fails that test counts as bonded, but for a noble gas's. The energy that is simply called the well's is that of the lowest before the path's first hump, or where the faces are alike, of any deeper one after its last, whose mirror image would come first. One within the opening is any between the first and last humps, and can lie outside the sheet. The contacts are the shortest, and the tightest for the atoms' covalent radii, and needn't be whole shells. An element's widening is the mean move, away from the gas and within the sheet's plane, of its atom that is nearest to the gas and any up to 0.3 Å further.", "doubts": ["Some of these results are doubtful; see the notes after them."], "empty_sheet": {"cell": "W27Se53", "lattice_constant_A": 3.304, "faces_are_alike": false, "widest_straight_channel_radius_to_the_nuclei_A": 1.82, "cell_moment_muB": 0, "gap_between_the_cells_levels_at_Γ_eV": {"r²SCAN+rVV10": 1.35, "HSE06+D3(BJ)": 1.74}, "about": "It was relaxed from the lowest form that an earlier search, in our DFT code, had found from starts near the plain cut. One whose atoms have hopped to other sites could be lower.", "largest_move_as_the_opening_relaxed_A": 0.2}, "free_gas": {"moment_muB": 0}, "outcome": "At the path's start one of the sheet's atoms has gone over to its other face, so the well there is of another form of the opening, and isn't given. The path's images include that atom's move, which the gas needn't cause. In the well that counts as within the opening the gas lies outside the sheet, one of whose atoms is 2.1 Å from its place, so its energy includes that change.", "energies": {"top_over_the_free_gas_eV": {"r²SCAN+rVV10": 8.95, "HSE06+D3(BJ)": 8.78, "rev-vdW-DF2": 8.66, "RPBE+D3(0)": 9.28}, "well_within_the_opening_over_the_free_gas_eV": {"r²SCAN+rVV10": 2.64, "HSE06+D3(BJ)": 2.28, "rev-vdW-DF2": 2.75, "RPBE+D3(0)": 2.89}, "top_over_the_well_within_the_opening_eV": {"r²SCAN+rVV10": 6.31, "HSE06+D3(BJ)": 6.49, "rev-vdW-DF2": 5.91, "RPBE+D3(0)": 6.39}}, "the_gas's_vibrations_per_cm": {"about": "Harmonic, with the sheet held still, and negative where imaginary. Those under about 100 are within the noise.", "at_the_top": [208, 344], "along_the_path": -68}, "what_zero_point_energy_would_add_to_the_top_eV": 0.034, "rates": {"about": "Passages a second through one opening, from the gas at 1 bar, by harmonic transition-state theory with no tunnelling: the prefactor times exp(−top/kT). The prefactor has the ideal gas's free energy, and its vibrations and zero-point energy, free and at the top, with the sheet held still and soft or imaginary modes taken as at least 50 cm⁻¹. It counts one saddle, however many alike there are, and assumes that the opening is empty, so it's rough, by a factor of ten or more. A method whose rate would exceed that at which the gas arrives at the channel is left out.", "at_25_C": {"the_gas's_entropy_J_per_mol_K": 155, "log10_of_arrivals_per_s": 8.4, "log10_of_the_prefactor_per_s": 5.5, "log10_of_the_rate_per_s": {"r²SCAN+rVV10": -145.8, "HSE06+D3(BJ)": -142.9, "rev-vdW-DF2": -140.9, "RPBE+D3(0)": -151.4}, "spread_in_decades": 10.5}, "at_400_C": {"the_gas's_entropy_J_per_mol_K": 172, "log10_of_arrivals_per_s": 8.2, "log10_of_the_prefactor_per_s": 5.7, "log10_of_the_rate_per_s": {"r²SCAN+rVV10": -61.3, "HSE06+D3(BJ)": -60.0, "rev-vdW-DF2": -59.1, "RPBE+D3(0)": -63.7}, "spread_in_decades": 4.6}}, "well_within_the_opening": {"height_A": 3.89, "from_the_axis_A": 0.08, "closest_contacts_A": ["Ar to Se 3.77", "Ar to Se 3.98", "Ar to Se 3.99", "Ar to Se 4.00", "Ar to W 4.43", "Ar to Se 4.01"], "bader_charge_e": -0.01, "widening_A": {"Se": 0.2, "W": 0.28}, "largest_move_of_a_sheet_atom_A": 2.08, "sheet_bonds_made": ["Se–W from 4.31 to 2.77 Å", "Se–W from 4.25 to 2.79 Å"], "cell_moment_muB": 0, "gap_between_the_cells_levels_at_Γ_eV": {"r²SCAN+rVV10": 0.54, "HSE06+D3(BJ)": 1.06}}, "top_of_the_path": {"height_A": -1.51, "from_the_axis_A": 1.35, "closest_contacts_A": ["Ar to W 2.47"], "bader_charge_e": -0.08, "widening_A": {"W": 1.62}, "largest_move_of_a_sheet_atom_A": 1.64, "sheet_bonds_opened": ["Se–W from 2.50 to over 5 Å"], "sheet_bonds_made": ["Se–W from 4.31 to 2.91 Å", "Se–W from 4.25 to 2.61 Å"], "cell_moment_muB": 0, "gap_between_the_cells_levels_at_Γ_eV": {"r²SCAN+rVV10": 0.53, "HSE06+D3(BJ)": 0.71}, "energy_of_deforming_the_sheet_alone_eV": 6.46}, "path": {"about": "In r²SCAN+rVV10 on the quicker settings and the coarser mesh, with the smearing's entropy. Here energies count from the first image, in which the gas is already near the sheet. The images include the saddles that were climbed. The others are only roughly relaxed, on springs, and can lie a few per cent over those. Of two humps that mirror each other only one was climbed. ", "saddles": [{"eV": 8.71}]}, "structures": {"about": "Cartesian positions in Å, from r²SCAN+rVV10, of the guest and then of 24 of the sheet's atoms about its way.", "cell": [[14.869, 8.585, 0.0], [-14.869, 8.585, 0.0], [0.0, 0.0, 17.0]], "empty": ["W 3.27 -1.89 -0.04", "W 1.53 0.89 -0.10", "Se 3.18 0.00 1.61", "Se 3.29 0.02 -1.70", "W 4.93 0.96 0.00", "W -1.53 0.89 -0.10", "Se 0.00 0.00 -1.87", "Se -1.59 2.75 1.61", "Se -1.66 2.84 -1.70", "W 0.00 3.77 -0.04", "Se 1.59 2.75 1.61", "Se 1.66 2.84 -1.70", "W 3.29 3.79 0.00", "Se 4.94 2.85 1.68", "Se 4.96 2.86 -1.65", "W -3.27 -1.89 -0.04", "Se -1.59 -2.76 1.61", "Se -1.62 -2.86 -1.70", "W 1.64 -4.75 0.00", "W 0.00 -1.77 -0.10", "Se 1.59 -2.76 1.61", "Se 1.62 -2.86 -1.70", "Se -3.18 0.00 1.61", "Se -3.29 0.02 -1.70"], "well_within_the_opening": ["Ar 0.06 0.05 3.87", "W 3.31 -2.10 -0.02", "W 2.77 1.60 0.02", "Se 3.39 -0.19 1.68", "Se 3.36 -0.16 -1.68", "W 5.16 0.66 -0.01", "W -1.74 1.09 -0.04", "Se 0.51 0.29 0.13", "Se -1.71 2.89 1.68", "Se -1.70 2.90 -1.74", "W -0.17 3.92 -0.02", "Se 1.53 3.03 1.68", "Se 1.54 2.99 -1.68", "W 3.15 4.14 -0.01", "Se 4.76 2.75 1.57", "Se 4.75 2.74 -1.58", "W -3.27 -1.89 -0.03", "Se -1.62 -2.84 1.64", "Se -1.64 -2.85 -1.70", "W 1.63 -4.78 -0.03", "W 0.07 -2.05 -0.04", "Se 1.65 -2.92 1.68", "Se 1.66 -2.92 -1.74", "Se -3.27 0.02 1.64", "Se -3.28 0.01 -1.70"], "top_of_the_path": ["Ar 1.17 0.67 -1.70", "W 3.40 -1.94 -0.14", "W 2.94 1.70 -0.33", "Se 3.35 -0.03 1.47", "Se 3.87 -0.16 -1.86", "W 5.32 0.75 0.01", "W -1.86 0.56 -0.41", "Se -1.00 -0.58 -2.51", "Se -1.47 2.47 1.36", "Se -1.60 2.76 -1.80", "W 0.01 3.91 -0.14", "Se 1.65 2.91 1.46", "Se 1.79 3.43 -1.86", "W 3.31 4.23 0.01", "Se 4.84 2.79 1.59", "Se 4.91 2.83 -1.61", "W -3.49 -2.01 -0.11", "Se -1.74 -2.77 1.53", "Se -1.98 -3.17 -1.82", "W 1.59 -4.64 -0.03", "W -0.44 -1.89 -0.42", "Se 1.40 -2.50 1.36", "Se 1.59 -2.76 -1.80", "Se -3.27 -0.12 1.53", "Se -3.74 -0.13 -1.82"]}, "notes_on_the_results": {"doubts": ["The well within the opening lies at 2.57 eV from the free guest in r²SCAN+rVV10's final single points on the coarser mesh, but at 2.40 on the quicker settings, so either the softer datasets matter that much, or one of those runs is in another state."]}, "run_times": ["r²SCAN+rVV10 relaxations of the perfect sheet's unit in VASP, at eight lattice constants (3 atoms): 619 s on 32 vCPUs (AMD EPYC).", "r²SCAN+rVV10 relaxation in VASP, with any trials of other spin states, 8 runs (80 to 81 atoms): 398 to 3,627 s each on 32 vCPUs (AMD EPYC).", "a search for resting places and paths, by the learned potential PET-MAD-S 1.6 (81 atoms): 1,045 s on 8 vCPUs (Intel Xeon).", "r²SCAN+rVV10 relaxation of one image across its path, in VASP, 25 runs (81 atoms): 691 to 8,261 s each on 16 vCPUs (AMD EPYC, Intel Xeon).", "r²SCAN+rVV10 search for a saddle in VASP, with the guest's vibrations and any trials of other spin states there (81 atoms): 3,632 s on 32 vCPUs (AMD EPYC).", "single points in VASP, with any trials of other spin states, by r²SCAN+rVV10, rev-vdW-DF2, RPBE+D3(0), 4 runs (80 to 81 atoms): 3,401 to 15,586 s each on 16 vCPUs (AMD EPYC).", "single points in VASP, with any trials of other spin states, by r²SCAN+rVV10, HSE06+D3(BJ), 4 runs (80 to 81 atoms): 2,399 to 10,841 s each on 32 vCPUs (AMD EPYC).", "single points in VASP, with any trials of other spin states, by r²SCAN+rVV10 (80 atoms): 4,641 s on 16 vCPUs (AMD EPYC).", "single points in VASP, with any trials of other spin states, by r²SCAN+rVV10, rev-vdW-DF2, RPBE+D3(0) (1 atoms): 286 s on 8 vCPUs (Intel Xeon).", "single points in VASP, with any trials of other spin states, by r²SCAN+rVV10, HSE06+D3(BJ) (1 atoms): 252 s on 8 vCPUs (AMD EPYC).", "single points in VASP, with any trials of other spin states, by r²SCAN+rVV10 (1 atoms): 88 s on 8 vCPUs (AMD EPYC)."]}